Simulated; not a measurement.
{"material": "amorphous B₂Si₂O₇ on monolayer MoS₂", "family": "amorphous insulators on monolayer channels", "design": {"channel": "MoS2", "host": "B", "guest": "Si", "share": 0.5, "nitrogen": 0}, "what": "one periodic stack of amorphous B₂Si₂O₇ and monolayer MoS₂, with two interfaces", "formula": "Mo12B24H8O88S24Si24", "method": "A stack is periodic, with one perfect trigonal prismatic sheet of 12 formula units between the two faces of a film of the insulator. The film was melted and quenched alone by the learned potential PET-MAD, with every mass set to 25 u, and four hydrogens on each face, which extra anions balance (two H₂O in an oxide). Restraints kept it within 21 Å, the anions apart, and each hydrogen on an anion near its face. That potential, with D3's dispersion, laid the sheet on the film and set the stack's height. Then r²SCAN+rVV10 relaxed its atoms for up to about eight steps at Γ, and r²SCAN at one other k-point lined up the sheet and the film's middle by the potentials at their atoms. The insulator's edges are medians over 6 cells of the glass alone, which PET-MAD quenched and r²SCAN relaxed. They are from PBE0 with 1/ε∞ of exact exchange, in one snapshot of PET-MAD's zero-point and 300 K vibrations. The sheet is cut from the 2H crystal, as r²SCAN+rVV10 relaxes that. Its edges are the free sheet's in HSE06, each moved as spin–orbit coupling moves r²SCAN's. The code is our DFT code, but for the crystal, the spin–orbit shifts and the glass's ε∞, which are VASP's.", "check_against_measurements": {"summary": "This method failed its check, against 20 barriers for holes by photoemission on MoS₂ and WS₂ of one or more layers. A change of insulator was 1.31 eV off (root mean square), where 0.5 was allowed and predicting no change gives 1.28. The values were 1.0 eV off, and the worst, one each of TiO₂ and ZnO, 2.5 eV. Three changes of channel on silica were 0.95 eV off, against 0.57. Six conduction edges by internal photoemission were from 0.4 eV too low to 1.4 eV too high. These figures are from before hydrogen was tethered to the anions in the melt. The channel's gap, which the barrier for electrons subtracts, is unchecked, as are the density, the permittivity and the bonds.", "properties": {}}, "caveats": ["The barriers rest on the dipoles of the film's faces, which the potential and the assumed amount of hydrogen set, and the standard errors leave that out. The potential feels no long-range field, and nothing keeps a film unpolarised. So a stack's barriers are for the film's middle, between faces whose own can differ by 2 eV. An insulator that is grown on a sheet may meet it quite differently, and its screening of the sheet's gap isn't included.", "A stack has a gap if r²SCAN gives it over 0.3 eV at its one k-point. The others are averaged in, and the mean is unsound if they are the majority.", "By our own rule, a cell is partly crystallised if its cations' strongest Bragg peak is over half a perfect crystal's. Glassy ones have 0.15 to 0.4 of it, and some lie between.", "The hybrid's gaps of these glasses can miss those of real films by about 2 eV either way. Silica's is 9.9 eV against a measured 8.9 (Afanas'ev and Stesmans, 2000).", "The quick quench leaves defects in some films, such as molecules of water, or silicon with under four anions."], "against_photoemission": "This very pair wasn't compared. In the check's SiO₂ on monolayer MoS₂, the insulator's conduction edge over the channel's valence edge is 1.41 eV above one group's measured value. In the check's SiO₂ on multilayer MoS₂, the insulator's conduction edge over the channel's valence edge is 0.97 eV above one group's measured value. This design may miss by another amount.", "this_stack": {"electron_barrier_ev": 2.839, "hole_barrier_ev": 5.499, "r2scan_gap_at_one_k_point_ev": 2.126}, "mean_of_all_stacks": {"electron_barrier_ev": 3.358, "hole_barrier_ev": 4.98, "percent_with_a_gap": 100.0}, "partly_crystallised": false, "strongest_bragg_peak_of_the_cations": 0.181, "closest_pair_across_without_hydrogen": {"atoms": "S–O", "angstrom": 3.0}, "hydrogens_on_no_anion": 0, "oxygens_with_two_or_more_hydrogens": 2, "silicons_with_under_four_anions": 0, "quench_ps": 13.8, "structure_from_learned_potential": {"lattice_angstrom": [[11.0, 0.0, 0.0], [-5.5, 9.526, 0.0], [0.0, 0.0, 28.038]], "sites_fractional": [["Mo", 0.171, 0.655, 0.0618], ["S", 0.8359, 0.321, 0.0071], ["S", 0.8379, 0.3216, 0.1177], ["Mo", 0.3378, 0.9879, 0.0622], ["S", 0.0034, 0.6542, 0.0066], ["S", 0.0049, 0.6551, 0.1177], ["Mo", 0.1708, 0.154, 0.0623], ["S", 0.8378, 0.821, 0.0065], ["S", 0.8377, 0.8217, 0.1175], ["Mo", 0.3391, 0.4885, 0.0617], ["S", 0.0046, 0.1548, 0.0066], ["S", 0.0036, 0.1546, 0.1174], ["Mo", 0.5042, 0.8217, 0.0619], ["S", 0.1714, 0.4879, 0.0063], ["S", 0.1711, 0.487, 0.1163], ["Mo", 0.5055, 0.3216, 0.0624], ["S", 0.1709, 0.9877, 0.0068], ["S", 0.1708, 0.9876, 0.1176], ["Mo", 0.6713, 0.6549, 0.0621], ["S", 0.3381, 0.3205, 0.0071], ["S", 0.3386, 0.3221, 0.1174], ["Mo", 0.8372, 0.9877, 0.0618], ["S", 0.5052, 0.6555, 0.0064], ["S", 0.5051, 0.6559, 0.1171], ["Mo", 0.6703, 0.1545, 0.0625], ["S", 0.3379, 0.8221, 0.0064], ["S", 0.3377, 0.8214, 0.1174], ["Mo", 0.8375, 0.4883, 0.0625], ["S", 0.5046, 0.1546, 0.0068], ["S", 0.5039, 0.1543, 0.1179], ["Mo", 0.0041, 0.8209, 0.0621], ["S", 0.6722, 0.4888, 0.007], ["S", 0.6713, 0.4889, 0.118], ["Mo", 0.0033, 0.3204, 0.0617], ["S", 0.6707, 0.9888, 0.0066], ["S", 0.6706, 0.9877, 0.1176], ["O", 0.608, 0.2853, 0.4002], ["O", 0.9734, 0.7633, 0.6923], ["O", 0.8626, 0.0116, 0.9083], ["O", 0.3201, 0.0293, 0.5764], ["O", 0.5133, 0.2002, 0.8534], ["O", 0.4265, 0.6053, 0.2278], ["O", 0.9037, 0.7326, 0.4324], ["Si", 0.6348, 0.7108, 0.3693], ["B", 0.887, 0.8449, 0.423], ["O", 0.9687, 0.2984, 0.321], ["B", 0.615, 0.3811, 0.2408], ["O", 0.4111, 0.7102, 0.8105], ["Si", 0.8374, 0.3286, 0.8713], ["Si", 0.0255, 0.7229, 0.4619], ["B", 0.0243, 0.1076, 0.4257], ["O", 0.7931, 0.6755, 0.7647], ["O", 0.3182, 0.4535, 0.4588], ["O", 0.2135, 0.1862, 0.6301], ["O", 0.6334, 0.2318, 0.4875], ["O", 0.755, 0.775, 0.8538], ["B", 0.5239, 0.9322, 0.4699], ["O", 0.9722, 0.3666, 0.9069], ["B", 0.2502, 0.2804, 0.5915], ["O", 0.6524, 0.2837, 0.6946], ["O", 0.117, 0.2547, 0.5778], ["O", 0.178, 0.6057, 0.2141], ["Si", 0.4808, 0.5001, 0.4522], ["O", 0.6466, 0.2744, 0.2488], ["Si", 0.2179, 0.2696, 0.8681], ["O", 0.7728, 0.825, 0.3982], ["O", 0.7231, 0.9927, 0.5876], ["Si", 0.6744, 0.4024, 0.6558], ["B", 0.6836, 0.8708, 0.702], ["B", 0.6637, 0.2244, 0.534], ["O", 0.7958, 0.4199, 0.6195], ["Si", 0.0775, 0.4317, 0.8594], ["O", 0.9497, 0.1294, 0.3913], ["O", 0.7594, 0.1647, 0.855], ["B", 0.6947, 0.1036, 0.8128], ["Si", 0.4844, 0.1895, 0.2713], ["O", 0.0808, 0.3843, 0.4658], ["O", 0.367, 0.7779, 0.2706], ["O", 0.4108, 0.9166, 0.7656], ["O", 0.5489, 0.7303, 0.5692], ["O", 0.6735, 0.6618, 0.3201], ["O", 0.3085, 0.2498, 0.8264], ["O", 0.3892, 0.8998, 0.4798], ["Si", 0.8087, 0.0757, 0.6339], ["B", 0.1864, 0.955, 0.5925], ["O", 0.4461, 0.9029, 0.5821], ["O", 0.3747, 0.374, 0.5731], ["B", 0.0399, 0.691, 0.3069], ["O", 0.5765, 0.6248, 0.4888], ["Si", 0.089, 0.464, 0.3253], ["O", 0.4971, 0.3653, 0.464], ["O", 0.7593, 0.8071, 0.6916], ["O", 0.564, 0.5938, 0.8946], ["O", 0.5607, 0.1463, 0.5664], ["O", 0.662, 0.5351, 0.8302], ["O", 0.5262, 0.3484, 0.628], ["O", 0.9571, 0.0771, 0.6374], ["Si", 0.5251, 0.2393, 0.45], ["O", 0.7377, 0.4375, 0.7713], ["O", 0.4332, 0.9423, 0.3453], ["Si", 0.8093, 0.6969, 0.7067], ["O", 0.5714, 0.807, 0.7328], ["B", 0.8131, 0.3154, 0.6003], ["Si", 0.8727, 0.2054, 0.3665], ["Si", 0.2995, 0.6193, 0.2506], ["O", 0.2244, 0.5008, 0.2929], ["Si", 0.7533, 0.581, 0.3022], ["O", 0.2831, 0.0045, 0.8086], ["O", 0.6884, 0.1776, 0.7748], ["B", 0.6043, 0.3224, 0.3547], ["B", 0.182, 0.3492, 0.457], ["O", 0.466, 0.312, 0.2412], ["O", 0.7173, 0.9962, 0.6813], ["Si", 0.6383, 0.2795, 0.7515], ["Si", 0.9447, 0.7883, 0.5567], ["O", 0.0249, 0.5606, 0.3079], ["O", 0.712, 0.5475, 0.6818], ["O", 0.1162, 0.316, 0.8415], ["B", 0.7321, 0.5493, 0.7883], ["O", 0.0142, 0.5786, 0.4449], ["O", 0.9868, 0.9743, 0.4392], ["O", 0.7974, 0.2955, 0.5514], ["O", 0.9217, 0.722, 0.6103], ["B", 0.0174, 0.79, 0.646], ["O", 0.7237, 0.3633, 0.8938], ["Si", 0.5099, 0.8488, 0.7778], ["B", 0.0804, 0.1619, 0.6166], ["O", 0.2031, 0.3043, 0.2176], ["B", 0.3086, 0.8995, 0.7977], ["B", 0.2892, 0.6897, 0.8315], ["O", 0.1354, 0.1333, 0.9006], ["B", 0.4396, 0.0232, 0.5752], ["O", 0.5352, 0.5686, 0.3996], ["Si", 0.334, 0.8858, 0.2983], ["O", 0.4767, 0.2302, 0.764], ["O", 0.8425, 0.236, 0.6304], ["O", 0.135, 0.4994, 0.3807], ["O", 0.1739, 0.863, 0.4505], ["O", 0.2163, 0.5819, 0.8625], ["O", 0.3763, 0.0921, 0.4467], ["B", 0.3125, 0.9527, 0.4585], ["O", 0.7098, 0.4473, 0.3373], ["B", 0.506, 0.4166, 0.5914], ["O", 0.081, 0.9454, 0.5629], ["O", 0.5779, 0.9699, 0.4253], ["Si", 0.577, 0.888, 0.5618], ["O", 0.2372, 0.7776, 0.8232], ["O", 0.5115, 0.3591, 0.9097], ["O", 0.4934, 0.227, 0.3273], ["Si", 0.6346, 0.6657, 0.5423], ["B", 0.4677, 0.4538, 0.9014], ["B", 0.6614, 0.6361, 0.8594], ["O", 0.1544, 0.8847, 0.6353], ["O", 0.9196, 0.6979, 0.3033], ["O", 0.3803, 0.0249, 0.2642], ["O", 0.7035, 0.5204, 0.2476], ["B", 0.5829, 0.3089, 0.8849], ["O", 0.5596, 0.8004, 0.3555], ["O", 0.9883, 0.7073, 0.5183], ["Si", 0.024, 0.4476, 0.4255], ["O", 0.6052, 0.9271, 0.5053], ["O", 0.6178, 0.5319, 0.5719], ["O", 0.145, 0.2142, 0.4454], ["O", 0.8011, 0.7818, 0.5403], ["O", 0.1676, 0.8134, 0.31], ["Si", 0.3922, 0.1707, 0.8133], ["O", 0.8765, 0.3208, 0.4041], ["O", 0.7159, 0.0886, 0.3493], ["O", 0.3286, 0.4086, 0.8989], ["Si", 0.5728, 0.9501, 0.3684], ["O", 0.6397, 0.9619, 0.8104], ["O", 0.9462, 0.4262, 0.8284], ["H", 0.1689, 0.3022, 0.2494], ["H", 0.2792, 0.2853, 0.222], ["H", 0.4027, 0.51, 0.2209], ["H", 0.1232, 0.5164, 0.1987], ["H", 0.8106, 0.7939, 0.8252], ["H", 0.031, 0.086, 0.9034], ["H", 0.8163, 0.9211, 0.8922], ["H", 0.8256, 0.0647, 0.8926]]}, "structure_after_r2scan": {"lattice_angstrom": [[11.0, 0.0, 0.0], [-5.5, 9.526, 0.0], [0.0, 0.0, 28.038]], "sites_fractional": [["Mo", 0.1554, 0.5611, 0.0655], ["S", 0.8209, 0.2275, 0.0101], ["S", 0.8224, 0.2263, 0.1217], ["Mo", 0.322, 0.8942, 0.0657], ["S", 0.9878, 0.5611, 0.0106], ["S", 0.9902, 0.5612, 0.122], ["Mo", 0.1553, 0.0606, 0.0661], ["S", 0.8216, 0.7267, 0.0104], ["S", 0.822, 0.7277, 0.122], ["Mo", 0.3217, 0.3932, 0.0655], ["S", 0.9889, 0.0592, 0.0104], ["S", 0.9883, 0.0606, 0.1216], ["Mo", 0.4884, 0.7276, 0.0659], ["S", 0.1549, 0.3934, 0.0097], ["S", 0.1539, 0.3926, 0.12], ["Mo", 0.4885, 0.2272, 0.0665], ["S", 0.1546, 0.8937, 0.0103], ["S", 0.1558, 0.8941, 0.1218], ["Mo", 0.6555, 0.5607, 0.0664], ["S", 0.3223, 0.2264, 0.0102], ["S", 0.3214, 0.2274, 0.1217], ["Mo", 0.8217, 0.8936, 0.066], ["S", 0.4894, 0.561, 0.0106], ["S", 0.4875, 0.5601, 0.1216], ["Mo", 0.6552, 0.0606, 0.066], ["S", 0.3222, 0.7278, 0.0098], ["S", 0.322, 0.728, 0.1212], ["Mo", 0.8228, 0.394, 0.0667], ["S", 0.4889, 0.0615, 0.0103], ["S", 0.4884, 0.0599, 0.1219], ["Mo", 0.9884, 0.7272, 0.0663], ["S", 0.6562, 0.3936, 0.0114], ["S", 0.6556, 0.3943, 0.1225], ["Mo", 0.9877, 0.2261, 0.0653], ["S", 0.6552, 0.894, 0.0102], ["S", 0.6549, 0.8937, 0.1217], ["O", 0.6011, 0.2909, 0.3965], ["O", 0.9669, 0.8016, 0.6895], ["O", 0.8595, 0.0549, 0.9102], ["O", 0.3138, 0.0465, 0.5711], ["O", 0.5362, 0.263, 0.857], ["O", 0.4721, 0.6195, 0.244], ["O", 0.898, 0.7379, 0.4309], ["Si", 0.639, 0.718, 0.3654], ["B", 0.8834, 0.8518, 0.4219], ["O", 0.9826, 0.3116, 0.3213], ["B", 0.6256, 0.3883, 0.2357], ["O", 0.4365, 0.7648, 0.8161], ["Si", 0.8598, 0.3901, 0.8742], ["Si", 0.0188, 0.7286, 0.4613], ["B", 0.0218, 0.1139, 0.4251], ["O", 0.7866, 0.7191, 0.762], ["O", 0.3122, 0.465, 0.4536], ["O", 0.2058, 0.2027, 0.6239], ["O", 0.6173, 0.2363, 0.4846], ["O", 0.739, 0.8203, 0.8512], ["B", 0.5256, 0.9449, 0.4634], ["O", 0.9905, 0.4201, 0.9103], ["B", 0.2464, 0.305, 0.588], ["O", 0.6568, 0.3258, 0.6966], ["O", 0.1157, 0.2877, 0.5752], ["O", 0.2089, 0.5501, 0.2122], ["Si", 0.4744, 0.5086, 0.4476], ["O", 0.6575, 0.2814, 0.2428], ["Si", 0.2228, 0.3076, 0.8726], ["O", 0.7707, 0.8331, 0.3967], ["O", 0.715, 0.0121, 0.5847], ["Si", 0.6727, 0.4362, 0.6558], ["B", 0.6841, 0.912, 0.7011], ["B", 0.6533, 0.2449, 0.5313], ["O", 0.7908, 0.4505, 0.6184], ["Si", 0.0984, 0.4836, 0.8637], ["O", 0.948, 0.1352, 0.3904], ["O", 0.7778, 0.2265, 0.8572], ["B", 0.7144, 0.1622, 0.8155], ["Si", 0.4953, 0.1939, 0.2646], ["O", 0.074, 0.3889, 0.4639], ["O", 0.3631, 0.7744, 0.2625], ["O", 0.4275, 0.9675, 0.772], ["O", 0.5443, 0.7495, 0.5634], ["O", 0.6862, 0.6669, 0.3189], ["O", 0.3225, 0.2997, 0.8313], ["O", 0.3892, 0.9079, 0.4722], ["Si", 0.802, 0.1042, 0.6296], ["B", 0.1805, 0.9788, 0.5879], ["O", 0.4395, 0.92, 0.5753], ["O", 0.3729, 0.3989, 0.5711], ["B", 0.0519, 0.6986, 0.301], ["O", 0.569, 0.6311, 0.4852], ["Si", 0.1021, 0.4781, 0.3253], ["O", 0.4851, 0.3706, 0.4591], ["O", 0.7492, 0.8402, 0.6869], ["O", 0.5495, 0.6353, 0.8911], ["O", 0.5565, 0.1656, 0.5654], ["O", 0.6606, 0.5816, 0.8292], ["O", 0.5224, 0.3764, 0.6282], ["O", 0.9511, 0.1061, 0.6328], ["Si", 0.5142, 0.2452, 0.4452], ["O", 0.7478, 0.4885, 0.7722], ["O", 0.4399, 0.9458, 0.3376], ["Si", 0.8026, 0.7344, 0.704], ["O", 0.5869, 0.8601, 0.737], ["B", 0.8046, 0.3471, 0.5967], ["Si", 0.8771, 0.215, 0.3642], ["Si", 0.3246, 0.6125, 0.2543], ["O", 0.2511, 0.5165, 0.3023], ["Si", 0.7625, 0.5846, 0.2992], ["O", 0.3048, 0.057, 0.8168], ["O", 0.7053, 0.2318, 0.7766], ["B", 0.6077, 0.3248, 0.3498], ["B", 0.1772, 0.3573, 0.4542], ["O", 0.4758, 0.3188, 0.2367], ["O", 0.7145, 0.034, 0.6783], ["Si", 0.6487, 0.3285, 0.7539], ["Si", 0.9393, 0.8111, 0.5531], ["O", 0.044, 0.5711, 0.3], ["O", 0.708, 0.5835, 0.6796], ["O", 0.1298, 0.3635, 0.8452], ["B", 0.7322, 0.5964, 0.7878], ["O", 0.9985, 0.5776, 0.4486], ["O", 0.9832, 0.9803, 0.4392], ["O", 0.7857, 0.3314, 0.5477], ["O", 0.9137, 0.7524, 0.6078], ["B", 0.0105, 0.8222, 0.6431], ["O", 0.7485, 0.4296, 0.895], ["Si", 0.5302, 0.9033, 0.7831], ["B", 0.0748, 0.1879, 0.612], ["O", 0.1956, 0.2854, 0.2237], ["B", 0.3313, 0.9525, 0.8065], ["B", 0.3158, 0.7422, 0.8387], ["O", 0.1309, 0.1613, 0.8988], ["B", 0.4337, 0.0411, 0.5709], ["O", 0.533, 0.578, 0.3956], ["Si", 0.3413, 0.889, 0.2902], ["O", 0.488, 0.2788, 0.7678], ["O", 0.8349, 0.2633, 0.6241], ["O", 0.1276, 0.5193, 0.3815], ["O", 0.1682, 0.8636, 0.4475], ["O", 0.2424, 0.629, 0.8673], ["O", 0.3663, 0.0966, 0.4413], ["B", 0.3074, 0.9572, 0.453], ["O", 0.7171, 0.4491, 0.3337], ["B", 0.5035, 0.4413, 0.5902], ["O", 0.0749, 0.9692, 0.5581], ["O", 0.5802, 0.9758, 0.4189], ["Si", 0.5735, 0.9076, 0.5565], ["O", 0.2658, 0.8332, 0.8336], ["O", 0.537, 0.4223, 0.9142], ["O", 0.5032, 0.2275, 0.3211], ["Si", 0.6297, 0.6827, 0.5377], ["B", 0.4709, 0.4974, 0.9056], ["B", 0.65, 0.6802, 0.8571], ["O", 0.1481, 0.9128, 0.6315], ["O", 0.9284, 0.6999, 0.3002], ["O", 0.3921, 0.0295, 0.2566], ["O", 0.7113, 0.5269, 0.2447], ["B", 0.6065, 0.3731, 0.8882], ["O", 0.568, 0.809, 0.3487], ["O", 0.9861, 0.726, 0.5178], ["Si", 0.0149, 0.4544, 0.4251], ["O", 0.6074, 0.9489, 0.5005], ["O", 0.6159, 0.5543, 0.57], ["O", 0.1422, 0.2215, 0.4447], ["O", 0.7956, 0.8004, 0.5343], ["O", 0.1762, 0.8241, 0.3033], ["Si", 0.4098, 0.2245, 0.8186], ["O", 0.8718, 0.3257, 0.402], ["O", 0.7227, 0.0989, 0.3443], ["O", 0.3287, 0.4338, 0.9085], ["Si", 0.5792, 0.9576, 0.3618], ["O", 0.662, 0.0206, 0.8136], ["O", 0.9722, 0.4864, 0.8318], ["H", 0.1539, 0.2534, 0.2547], ["H", 0.2855, 0.2895, 0.225], ["H", 0.4724, 0.5341, 0.2369], ["H", 0.1828, 0.4544, 0.2041], ["H", 0.8004, 0.8417, 0.8241], ["H", 0.028, 0.1207, 0.9037], ["H", 0.8064, 0.966, 0.8935], ["H", 0.8262, 0.1139, 0.8968]]}, "definitions": "The barrier for holes is the channel's valence edge less the insulator's, and that for electrons is the insulator's conduction edge less the channel's. By our own rule, the glass's valence edge passes over one filled level for every 20 anions, which in oxides usually puts it 0.2 to 0.7 eV under the highest, and with nitrogen can put it further. Its conduction edge passes over up to as many empty levels that are spread over fewer than ten atoms.", "run_times": ["r²SCAN and HSE06 on the channel in our DFT code, 2 runs (3 to 12 atoms): 8 to 30 s each on 16 vCPUs (AMD EPYC, Intel Xeon).", "melt, quench and vibrations of the glass with PET-MAD, 6 runs (121 atoms): 1,122 to 1,188 s each on 4 vCPUs (Intel Xeon).", "r²SCAN relaxation of the glass in our DFT code, 6 runs (121 atoms): 136 to 361 s each on 16 vCPUs (AMD EPYC, Intel Xeon).", "levels of the glass in our DFT code, once with HSE06 and twice with dielectric-dependent PBE0, 6 runs (121 atoms): 180 to 384 s each on 16 vCPUs (AMD EPYC, Intel Xeon).", "melt and quench of the film with PET-MAD, 16 runs (144 atoms): 897 to 1,609 s each on 4 vCPUs (AMD EPYC, Intel Xeon).", "relaxation of the sheet on the film with PET-MAD and D3, 16 runs (180 atoms): 294 to 1,223 s each on 4 vCPUs (AMD EPYC, Intel Xeon).", "r²SCAN+rVV10 relaxation of the stack in our DFT code, 16 runs (180 atoms): 64 to 187 s each on 16 vCPUs (AMD EPYC, Intel Xeon)."]}